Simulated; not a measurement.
{"formula": "FeSeO4", "space_group": "Cmcm", "property": "effective masses", "method": {"name": "r²SCAN+U without spin–orbit coupling or phonons, as the bare bands' conductivity masses, averaged over each edge's carriers at 300 K", "program": "The DFT code and BoltzTraP2 26.3.1"}, "notes": ["A carrier's mass is the harmonic mean over directions.", "The distance to the next band is the least at one k-point, among the states within 0.1 eV of the edge.", "The moments are held in their order, which a real crystal may have lost at 300 K. Another order, even of nearly the same energy, can halve or double a heavy mass.", "Values are capped at 50 mₑ. A heavier mass is only rough, and the interpolation's noise can make it far too light.", "These masses can depend strongly on the U, and with the same U two codes differed by a quarter in one of our tests. Real carriers in such a crystal may hop as small polarons, which are left out.", "Coordinates of k are in the reciprocal axes of the conventional cell.", "The remaining notes are on the crystal's structure and ground state.", "In our tests on oxides, the gap in r²SCAN with a U missed measured ones by 0.5 eV on average, and was about as often too wide as too narrow.", "r²SCAN+U can choose the wrong magnetic order, or give one to a crystal that really has none."], "caution": "Some of these results are doubtful; see the notes after them.", "values": {"electron_mass_mₑ": 0.5, "electron_masses_by_direction_mₑ": {"along a": 0.41, "along b": 0.56, "along c": 0.57}, "electron_density_of_states_mass_mₑ": 0.5, "effective_density_of_conduction_states_at_300_K_per_cm3": 8.8e+18, "conduction_bottom_at": "Γ", "distance_to_the_next_conduction_band_of_its_spin_eV": 1.26, "hole_mass_mₑ": 11, "hole_masses_by_direction_mₑ": {"along a": 3.9, "along b": "over 50", "along c": "over 50"}, "hole_density_of_states_mass_mₑ": 20, "effective_density_of_valence_states_at_300_K_per_cm3": 2.2e+21, "valence_top_at": "near k = (0.4, 0, 0)", "distance_to_the_next_valence_band_of_its_spin_eV": 1.23}, "structure": {"cell": {"a": 5.547, "b": 8.262, "c": 6.613}, "sites": [["Fe", "4a", 0, 0, 0], ["Se", "4c", 0, 0.3512, 0.25], ["O", "8f", 0, 0.2448, 0.0421], ["O", "8g", 0.2455, 0.468, 0.25]], "relaxed_in": "r²SCAN+U (U = 2.5 eV on Fe)", "starting_structure": "a calculated one from the Materials Project"}, "ground_state": {"method": "r²SCAN+U", "program": "dft", "energy_above_hull_meV_per_atom": 76, "magnetic_order": "antiferromagnetic"}, "notes_on_the_results": {"notes": ["Holes, whose edge lies at a point near k = (0.4, 0, 0): 3.91 mₑ along a, 51 along b and 170 along c, with a harmonic mean of 10.6. Their density-of-states mass, with all bands and valleys, is 19.8 mₑ. At the edge's own wavevector, the next band of its spin lies 1.53 eV lower. Among the states within 0.1 eV of the edge, that vertical distance falls to about 1.23 eV."], "on_the_method": {"known_error": "We have no test on magnets or on bands as narrow as its holes', whose masses depend strongly on the functional and the U, and whose real carriers often hop as small polarons."}}, "run_times": {"this_property": ["r²SCAN+U single point with band energies, 6 runs (12 atoms, 240 k-points, spin-polarised): from 10 s (bands at 1 k-point) to 37 s (bands at 320 k-points) on 16 vCPUs (AMD EPYC), summing to 1.9 min.", "BoltzTraP2, band interpolation and Boltzmann transport (12 atoms, 4 bands, 529 irreducible k-points): 5 s on 4 vCPUs (AMD EPYC).", "Together these used 32 vCPU-minutes."]}}